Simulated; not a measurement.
{"formula": "C24H12Cl4FeO10S8", "space_group": "C2/m", "property": "Bader charges", "method": {"name": "r²SCAN+rVV10, with Bader's analysis of the density", "program": "our DFT code", "known_error": "In our tests on over 100 crystals, our DFT code's and VASP's mean charges of an element differed by 0.01 e in the median, and by about 0.3 e at most, in perchlorates, where our DFT code's match a calculation with all the electrons."}, "notes": ["Sites are numbered by element in the order of the structure's list, and are given only where an element's atoms differ by 0.05 e or more.", "A Bader charge is not an oxidation state: in a salt it's usually smaller, and in an alloy it also counts how the atoms share the space.", "Our own script averages the atoms' charges, and gives any maximum of the density on a bond between two like atoms of a non-metal or metalloid to those atoms.", "Electrons between the atoms, as in an electride, count as an atom's unless the density has a maximum there.", "The remaining notes are on the crystal's structure and ground state.", "Without a U, r²SCAN+rVV10 can turn an insulating salt or complex with moments into a metal.", "r²SCAN+rVV10 can give a metal moments that are too large, or that the real one lacks, and can choose the wrong order."], "caution": "The crystal's structure or ground state is in some doubt; see the notes after the results.", "structure": {"cell": {"a": 7.079, "b": 16.928, "c": 13.506, "beta": 101.53}, "sites": [["Fe", "2a", 0, 0, 0], ["H", "8j", 0.1257, 0.4523, 0.9566], ["H", "8j", 0.1756, 0.4231, 0.7841], ["H", "8j", 0.2102, 0.076, 0.7981], ["C", "4i", 0.2379, 0, 0.5538], ["C", "4i", 0.2621, 0, 0.4547], ["C", "8j", 0.0051, 0.1608, 0.9448], ["C", "8j", 0.0121, 0.3049, 0.9446], ["C", "8j", 0.0154, 0.2317, 0.8949], ["C", "8j", 0.1963, 0.4603, 0.7219], ["C", "8j", 0.2187, 0.0397, 0.7334], ["O", "4i", 0.2955, 0, 0.0229], ["O", "8j", 0.0061, 0.0926, 0.9053], ["O", "8j", 0.0268, 0.3699, 0.9039], ["S", "8j", 0.2241, 0.4139, 0.6123], ["S", "8j", 0.2251, 0.0863, 0.621], ["Cl", "8j", 0.0351, 0.2318, 0.7693]], "relaxed_in": "r²SCAN+rVV10", "starting_structure": "a measured one from the Crystallography Open Database"}, "values": {"mean_charges_e": {"Fe": 1.82, "H": 0.35, "C": 0.19, "O": -1.22, "S": 0.34, "Cl": -0.25}, "charges_of_unlike_sites_e": {"H1": 0.65, "H2": 0.19, "H3": 0.2, "C1": -0.34, "C2": -0.34, "C3": 0.83, "C4": 0.94, "C5": 0.06, "C6": -0.19, "C7": -0.19, "O1": -1.28, "O2": -1.2, "O3": -1.2}, "mean_basin_volumes_Å3": {"Fe": 8.3, "H": 3.7, "C": 9.3, "O": 15.6, "S": 24.1, "Cl": 29.5}}, "ground_state": {"method": "r²SCAN+rVV10", "program": "our DFT code", "energy_above_hull_meV_per_atom": 302, "magnetic_order": "ferromagnetic", "kind_of_order_is_decided_in_this_method": false}, "notes_on_the_results": {"notes": ["The basins leave out 6% of the cell, where the density is under 0.001 electrons per bohr³.", "The remaining notes are on the crystal's structure and ground state.", "The magnetic order is undecided, since the lowest states are too close to rank with confidence.", "The ground state's Fermi level lies about 1.1 eV below a gap of about 0.8 eV, with 8 holes between them for every 59 atoms."]}, "run_times": {"this_property": ["Our DFT code, r²SCAN+rVV10 single point with Bader charges (59 atoms, 160 k-points, spin-polarised): 9.3 min on 16 vCPUs (Intel Xeon)."]}}